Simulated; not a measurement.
{"formula": "ZrSe3", "space_group": "P2_1/m", "property": "barrier to an atom's migration", "of": {"atom": "Se", "mechanism": "vacancy", "path": "the easiest"}, "method": {"name": "HSE06 in a supercell, on paths from nudged elastic bands in the learned potential PET-MAD", "program": "The DFT code, with UPET 0.3.1 and ASE 3.30 for the paths", "known_error": "In our tests on 21 barriers of charged defects in insulators, nearly all of them vacancies, HSE06 missed the measured one by 0.16 eV on average and was too low in 17, where r²SCAN missed by 0.13 eV; none of those defects was neutral."}, "notes": ["The barrier is the least energy, above the lowest form of one isolated vacancy, at which the hops that were found join into an endless path. The energy to make the vacancy, its binding to other defects, and zero-point motion are left out.", "The potential's own figures, the hops' lengths and the size corrections come from structures that the learned potential PET-MAD relaxed and DFT didn't. The potential was trained on r²SCAN.", "Each energy has its own size correction, for the strain between the defect and its periodic copies, which the potential finds in a cell of 288 atoms.", "HSE06 samples the supercell's whole zone with a mesh of 4 k-points.", "An element's sites are numbered in the order in which the structure lists them.", "The search follows a limited number of forms and hops, and can miss a lower path.", "Fixed settings of the search for hops, unless a run says otherwise: BFGS relaxes the defect's forms to 0.015 eV/Å or for 150 steps, whichever comes first. Each hop is first relaxed halfway along, in up to 5 of the roomiest ways past the atoms in between. Only hops that may bear on a barrier, and a few more, get a band, by one of those ways. Another way gets one only if its middle lies below that band's top, so a lower way can be missed. A band starts with 5 to 9 images between its ends, and has springs of 1 eV/Å² and the improved tangent. FIRE moves it to 0.3 eV/Å or for 25 steps, and then, with its top image climbing and looser limits for the others, to 0.04 eV/Å or for 80 steps. A band that passes a resting place is split there. A top image that hasn't settled is then moved on its own, by BFGS. A hop is given up if its ends relax to other places, if over 0.12 eV/Å is left on its top image, or if an atom jumps over 2.2 Å between images. In a larger cell BFGS relaxes each form and saddle to 0.01 eV/Å or for 110 steps, with a saddle kept from moving along its unstable mode, or along its band if none is found. It counts as lost there if its fastest atom's distance to one of its 4 nearest neighbours changes by over 0.3 Å. Any band still running 120 minutes into the search is stopped, and so is any relaxation at 180 minutes.", "Fixed settings of the denser bands in PET-MAD: up to 12 hops that still have no saddle, and may decide the easiest path or the barrier that was asked for, get such bands from two starts, and keep the lower. Those have 7 to 35 images between their ends, whatever number the run has set, and springs of 5 eV/Å². FIRE moves them whole for up to 250 steps, and only then do their top images climb, by BFGS. They are given up 220 minutes into the search, and in this potential the search's other two limits on time are 180 minutes longer than usual.", "Fixed settings of DFT's correction of a hop: it takes up to 10 quasi-Newton steps, which start from the potential's force constants and move no atom over 0.2 Å. They end once the next is predicted to change the energy by under 0.02 eV, or 0.06 after the last that is allowed, and that change is added. A saddle whose first forces reach 0.15 eV/Å (rms) is also tested by a step off it, if any step is left. HSE06 takes its own such steps after the semilocal functional's, from that one's geometry and force constants wherever it has settled the cell."], "caution": "Some of these results are doubtful; see the notes after them.", "structure": {"cell": {"a": 5.438, "b": 3.762, "c": 9.494, "beta": 97.56}, "sites": [["Zr", "2e", 0.2144, 0.25, 0.3435], ["Se", "2e", 0.0446, 0.25, 0.8267], ["Se", "2e", 0.6141, 0.25, 0.8326], ["Se", "2e", 0.737, 0.25, 0.4456]], "relaxed_in": "r²SCAN+rVV10", "starting_structure": "a measured one from the Crystallography Open Database"}, "values": {"barrier_eV": 1.78, "path_crosses_the_crystal": "along b", "hops_calculated_in_DFT": [{"between": "the split form on Se1/Se2 and the split form on Se1/Se2", "atoms_move_by_Å": [3.88, 1.13, 1.13], "saddle_above_the_lowest_form_eV": 1.78}, {"between": "the split form on Se1/Se2 and the split form on Se1/Se2", "atoms_move_by_Å": [3.76, 1.13, 1.13], "saddle_above_the_lowest_form_eV": 1.93}], "neighbours_of_the_atom_that_moves_farthest": {"at_the_limiting_saddle": "2 Zr at 3.35 Å and 2 Se at 2.59 Å", "nearest_other_atom_there": "Se at 3.45 Å", "nearest_Zr_there_had_they_not_moved": "3.45 Å", "nearest_Zr_when_it_is_on_its_lattice_site": "2 at 2.74 Å"}, "size_correction_in_the_barrier_eV": -0.08, "by_the_learned_potential_alone": {"barrier_eV": 1.58, "energies_along_the_limiting_hop_without_size_correction_eV": [0.0, 0.22, 0.9, 1.66, 1.27, 0.85, 0.46, 0.12, 0.01], "limiting_hop_bows_by_Å": 0.2}}, "ground_state": {"method": "r²SCAN+rVV10", "program": "dft", "energy_above_hull_meV_per_atom": 0, "magnetic_order": "none"}, "notes_on_the_results": {"notes": ["The supercell has 48 atoms and repeats every 10.3 Å, with the crystal's lattice held. The supercell is neutral, but its vacancy may pass charge to the crystal's bands, and a real one may be charged. The lattice is r²SCAN+rVV10's, and HSE06's own could give another barrier. Nothing is added to HSE06 for the dispersion forces that the ground state's method has.", "As the potential relaxes it, without DFT, the vacancy is split, with one Se between two empty sites, Se1 and Se2, that lie 2.35 Å apart (that Se has 2 Zr at 2.59 Å and 13 Se at 3.70 to 4.30 Å). It is 1.83 eV higher at Se3. A plain vacancy at Se1 or Se2 isn't stable.", "For comparison, r²SCAN+rVV10 by the DFT code puts the limiting saddle 1.69 eV above the same form of the vacancy, with the same correction for the cell's size, where HSE06 has 1.78. r²SCAN+rVV10's forces were already small for the vacancy, which it left as the potential had relaxed it.", "The vacancy and the saddle were both started with a spin, and ended with none.", "On the vacancy as the potential had relaxed it, HSE06 found forces of 0.19 eV/Å (rms), and took 1 step, which moved atoms by up to 0.06 Å. On the saddle as r²SCAN+rVV10 had relaxed it, HSE06 found forces of 0.20 eV/Å (rms), and took 1 step, which moved atoms by up to 0.05 Å.", "Of 34 candidate hops, the potential has a finished band for 23. The search dropped 7 of the 34 beforehand, for lying over about 5 eV halfway or for sliding to another resting place. With no correction for the cell's size, it has the limiting hop's top at 1.66 eV. The lowest hops that this calculation left to the potential are one from the split form on Se1/Se2 to the split form on Se1/Se2, in which 3 atoms move together, by 4.03, 1.22 and 1.22 Å, with its top at 1.96 eV; one from the split form on Se1/Se2 to the split form on Se1/Se2, in which 3 atoms move together, by 3.09, 1.22 and 1.13 Å, at 2.02 eV; one from the split form on Se1/Se2 to the split form on Se1/Se2, in which 4 atoms move, but not in step, by 4.03, 3.98, 1.22 and 1.13 Å, at 2.53 eV. Those with no finished band include one from the split form on Se1/Se2 to the split form on Se1/Se2, in which 4 atoms move, by 3.76, 3.09, 1.22 and 1.13 Å, whose roughly relaxed middle lies at 3.10 eV.", "HSE06's barrier was sought only for the easiest path. In the semilocal functional, the easiest path takes 1.69 eV, and joining hops into one network in all three directions takes 3.25 eV, by a calculation that rests partly on structures which only the potential relaxed.", "For such a defect a potential can be much farther from DFT than for a simple ion in a salt. To the potential this lattice is squeezed, with a mean pressure of 1.2 GPa, which can shift its own values.", "In the supercell the potential has 1.66 eV for the saddle that limits its own easiest path, and on the same structures, with no atom moved, a second potential, PET-OMat, has 1.46 eV.", "The remaining notes are on the crystal's structure and ground state.", "At its size, the gap in r²SCAN+rVV10 is typically 20 to 40% too narrow, by our tests, and can be under half the real one."]}, "run_times": {"this_property": ["HSE06 single point (8 atoms, 50 k-points): 27 s on 16 vCPUs (Intel Xeon).", "HSE06 single point, 9 runs (47 atoms, 4 k-points, spin-polarised): 2.1 to 5.2 min each on 32 vCPUs (Intel Xeon), summing to 29 min.", "r²SCAN+rVV10 single point (8 atoms, 50 k-points): 13 s on 4 vCPUs (Intel Xeon).", "r²SCAN+rVV10 single point, 7 runs (47 atoms, 4 k-points, spin-polarised): 19 to 68 s each on 16 vCPUs, summing to 3.4 min.", "The learned potential PET-MAD, relaxations and nudged elastic bands for a vacancy's hops, then single points of the smaller cell in PET-OMat (47 atoms, at least 23 paths, minima and saddles relaxed again with 287 atoms): 1.9 h on 16 vCPUs (AMD EPYC).", "The learned potential PET-MAD, finite-difference Hessian to precondition DFT's steps, 3 runs (47 atoms): 23 to 26 s each on 4 vCPUs (Intel Xeon), summing to 73 s.", "Together these used 47 vCPU-hours."]}}